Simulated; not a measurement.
{"formula": "Co0.233Rh0.767Ga", "space_group": "Pm-3m", "property": "random alloy", "of": {"alloy": "Co1-xRhxGa", "x": 0.767}, "method": {"name": "r²SCAN on a special quasirandom cell of 60 atoms, at 0 K and without the entropy of mixing", "program": "The DFT code, and icet 4.0 for the arrangement", "known_error": "We have no test on such alloys, and in our tests on eight alloys of two metals, the mixing energy missed the measured or fitted one by 17 meV per atom on average, and by 48 in Cu–Au."}, "notes": ["The cell's spins were started in the antiferromagnetic order that was found for CoGa. No other start was tried, so a lower state may exist, and a real alloy's spins may be disordered. The mixing energy is taken from each end member's own lowest state, which for RhGa has no moments.", "In our tests on metals, r²SCAN made strong magnets' moments 14% too large on average, and gave moments to many that have no magnetic order, which can also shift a mixing energy.", "The distances are means over each shared site's 8 nearest atoms.", "The formation energy is relative to ferromagnetic fcc Co (lower in r²SCAN than its usual form), fcc Rh and α-Ga.", "r²SCAN puts the magnetic metals Cr, Fe and Co too low in energy beside many of their compounds, so one that has been made can seem unstable, most of all where that element is among its competing phases. In our tests, the formation energies of CoSb, Co₂P, Zr₂Co, HfCo₂, FeGe, FeSi and Cr₃Si lay about 0.1 to 0.2 eV per atom above measured ones, but those of Pt's alloys with Cr or Fe (CrPt₃, FePt, FePt₃ and Fe₃Pt) lay about as far below."], "structure": {"cell": {"a": 2.978}, "sites": [[{"Co": 0.233, "Rh": 0.767}, "1a", 0, 0, 0], ["Ga", "1b", 0.5, 0.5, 0.5]], "relaxed_in": "r²SCAN", "starting_structure": "one between the relaxed CoGa and RhGa, both begun in the structure of CoGa, which is a measured one from the Crystallography Open Database"}, "values": {"mixing_energy_meV_per_atom": 7.6, "interaction_parameter_eV_per_shared_site": 0.085, "formation_energy_eV_per_atom": -0.594, "net_spin_moment_μB_per_atom": null, "mean_sizes_of_spin_moments_in_atomic_spheres_μB": {"Co": 1.23, "Rh": 0.07}, "density_g_per_cm3": 10.21, "volume_Å3_per_atom": 13.2, "volume_above_vegards_law_percent": 0.9, "mean_nearest_neighbour_distances_Å": {"Co–Ga": 2.54, "Rh–Ga": 2.59}}, "ground_state": {"method": "r²SCAN", "program": "dft", "energy_above_hull_meV_per_atom": 8}, "notes_on_the_results": {"notes": ["The mixing energy takes the end members on the cell's own k-points, and would be 8.3 meV per atom with them on their usual meshes. In our tests on small cells of metals, the k-points left errors of up to 4 meV per atom in the mixing energy.", "The cell's net moment of 0.01 μB per atom doesn't count as a value, since it depends on how this one arrangement shares the atoms between the two directions of spin.", "The structure is the supercell's average, in CoGa's symmetry, and the atoms lie up to 0.10 Å from its sites. A learned potential took the relaxation's first steps, and DFT finished it."]}, "run_times": {"this_property": ["r²SCAN single point, 8 runs: from 3 s (2 atoms, 500 k-points, spin-polarised) to 40 s (8 atoms, 864 k-points, spin-polarised, light settings) on 4 vCPUs, summing to 88 s.", "r²SCAN relaxation, 6 runs (spin-polarised): from 5 s (2 atoms, 3,456 k-points, 5 steps) to 57 s (4 atoms, 4,320 k-points, 5 steps) on 4 vCPUs, summing to 2.3 min.", "r²SCAN single point with band energies (4 atoms, 4,536 k-points, bands at 369 k-points, spin-polarised): 20 s on 16 vCPUs (Intel Xeon).", "The learned potential PET-MAD, first guess at the structure, which DFT may not use (2 atoms): 13 s on 4 vCPUs (AMD EPYC).", "r²SCAN single point, 5 runs (2 atoms): from 4 s (500 k-points, spin-polarised) to 39 s (3,600 k-points) on 4 vCPUs (AMD EPYC), summing to 56 s.", "r²SCAN single point, 2 runs (spin-polarised): 23 s (4 atoms, 1,800 k-points) and 8.4 min (60 atoms, 120 k-points) on 16 vCPUs (AMD EPYC).", "r²SCAN relaxation, 2 runs (2 atoms): 7 s (3,456 k-points, 5 steps) and 10 s (8,788 k-points, 4 steps) on 4 vCPUs (AMD EPYC).", "r²SCAN relaxation (60 atoms, 60 k-points, spin-polarised, 4 steps): 9.6 min on 16 vCPUs (AMD EPYC).", "r²SCAN single point with band energies (2 atoms, 1,458 k-points, bands at 288 k-points): 6 s on 4 vCPUs (AMD EPYC).", "The learned potential PET-OMat, relaxations of the shaken end members, with the choice of their supercell (60 atoms): 16 s on 4 vCPUs (AMD EPYC).", "icet and the learned potential PET-OMat, search for a special quasirandom structure, and its relaxation to start DFT from (60 atoms): 26 s on 4 vCPUs (AMD EPYC).", "Together these used 5.4 vCPU-hours.", "Its runs, timed or not, include those on its pure end members."]}}